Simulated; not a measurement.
{"formula": "Ba2Ir2ZnSn3", "space_group": "Cm", "property": "Bader charges", "method": {"name": "r²SCAN, with Bader's analysis of the density", "program": "our DFT code", "known_error": "In our tests on over 100 crystals, our DFT code's and VASP's mean charges of an element differed by 0.01 e in the median, and by about 0.3 e at most, in perchlorates, where our DFT code's match a calculation with all the electrons."}, "notes": ["Sites are numbered by element in the order of the structure's list, and are given only where an element's atoms differ by 0.05 e or more.", "A Bader charge is not an oxidation state: in a salt it's usually smaller, and in an alloy it also counts how the atoms share the space.", "Our own script averages the atoms' charges, and gives any maximum of the density on a bond between two like atoms of a non-metal or metalloid to those atoms.", "Electrons between the atoms, as in an electride, count as an atom's unless the density has a maximum there.", "The values leave out spin–orbit coupling."], "values": {"mean_charges_e": {"Ba": 1.25, "Ir": -1.42, "Zn": 0.15, "Sn": 0.07}, "charges_of_unlike_sites_e": {"Sn1": -0.04, "Sn2": 0.1, "Sn3": 0.14}, "mean_basin_volumes_Å3": {"Ba": 28.0, "Ir": 26.8, "Zn": 18.3, "Sn": 26.6}}, "structure": {"cell": {"a": 12.279, "b": 4.413, "c": 7.671, "beta": 90.27}, "sites": [["Ba", "2a", 0, 0, 0], ["Ba", "2a", 0.1051, 0, 0.5101], ["Ir", "2a", 0.262, 0, -0.0001], ["Ir", "2a", 0.8274, 0, 0.4965], ["Zn", "2a", 0.7441, 0, 0.8101], ["Sn", "2a", 0.3763, 0, 0.7], ["Sn", "2a", 0.3827, 0, 0.3047], ["Sn", "2a", 0.7158, 0, 0.1858]], "relaxed_in": "r²SCAN", "starting_structure": "a calculated one from the Open Quantum Materials Database"}, "ground_state": {"method": "r²SCAN", "program": "our DFT code", "energy_above_hull_meV_per_atom": 40, "magnetic_order": "none"}, "run_times": {"this_property": ["Our DFT code, r²SCAN single point with Bader charges (8 atoms, 480 k-points): 28 s on 16 vCPUs (AMD EPYC)."]}}